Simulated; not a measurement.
{"formula": "Ag3AuF8", "space_group": "C222", "property": "orbital make-up of the electronic states", "method": {"name": "r²SCAN, with Löwdin's projections of the states", "program": "our DFT code", "known_error": "In our tests on 61 crystals, our DFT code and VASP agreed within 0.05 eV on a centre and 1 point on a share nine times in ten, but another choice of orbitals often changes a share by 10 to 60% of itself, and typically moves a centre by 0.1 eV, or by 0.3 for an early metal's d and 0.7 for a metal's p."}, "notes": ["Our DFT code projects the states on free atoms' orbitals, made orthogonal by Löwdin's method, and our own script averages over energy, so counts and shares are approximate.", "A shell's centre is the mean energy of the middle 80% of its filled states, over all its element's atoms, and its marks are the means around their 10% and 90% points. Its count includes its share of the bonds, so a formally empty shell has one too.", "What a shell has below the lowest energy that is counted, as in the 2s bands of N, O and F, is left out, so its count can be short.", "Energies are from the Fermi level, and states are counted down to −12 eV. A shell may have gaps between its marks, so its centre is a mean and needn't be a level. Weight in a distant band can pull a mark far out, and the centre too.", "Densities of states are of both spins, and are converged to about 5%, except beside narrow peaks and in dips. Those at the Fermi level are averaged over about 0.1 eV, so beside a steep edge they take in its tail.", "The rest of the states lies in shells that aren't named, such as most elements' outer s, or in no orbital, as between the atoms. Most metals' empty p shells aren't projected on, so their neighbours' counts and shares take in part of that weight.", "These states are calculated without spin–orbit coupling, which would split Au 5d.", "The remaining notes are on the crystal's structure and ground state.", "Without a U, r²SCAN can turn an insulating oxide or halide with moments into a metal.", "r²SCAN can give a metal moments that are too large, or that the real one lacks, and can choose the wrong order."], "values": {"filled_shells": {"Ag 4d": {"electrons_per_atom": 9.5, "centre_eV": -2.26, "lower_mark_eV": -4.8, "upper_mark_eV": -0.9}, "Au 5d": {"electrons_per_atom": 8.6, "centre_eV": -4.02, "lower_mark_eV": -7.2, "upper_mark_eV": -1.5}, "F 2p": {"electrons_per_atom": 5.6, "centre_eV": -3.91, "lower_mark_eV": -6.0, "upper_mark_eV": -1.5}}, "states_at_the_fermi_level_per_eV_per_atom": 0.33, "mean_states_per_eV_per_atom_in_ranges_from_the_fermi_level": {"−1.5 to 0 eV": 0.66, "−0.3 to 0 eV": 0.26, "0 to 0.3 eV": 0.25, "0 to 1.5 eV": 0.13}, "shares_at_the_fermi_level_percent": {"Ag 4d": 62, "F 2p": 34, "Au 5d": 1, "the rest": 3}, "states_at_the_fermi_level_per_eV_per_atom_of_its_element": {"Ag 4d": 0.82, "Au 5d": 0.04, "F 2p": 0.17}}, "structure": {"cell": {"a": 5.413, "b": 11.318, "c": 6.567}, "sites": [["Ag", "2a", 0, 0, 0], ["Ag", "4k", 0.25, 0.25, 0.7465], ["Au", "2d", 0, 0, 0.5], ["F", "4g", 0, 0.195, 0], ["F", "4h", 0, 0.2399, 0.5], ["F", "8l", 0.2511, 0.4958, 0.7112]], "relaxed_in": "r²SCAN", "starting_structure": "a calculated one from the Alexandria database"}, "ground_state": {"method": "r²SCAN", "program": "our DFT code", "energy_above_hull_meV_per_atom": 116, "magnetic_order": "antiferromagnetic"}, "notes_on_the_results": {"notes": ["Within 1.5 eV of the Fermi level the density of states, per eV and atom and averaged over about 0.1 eV, is highest (1.63) at the lower end of that range. Unaveraged, it is under 0.002, as in a gap or a very light band, from about +0.93 to +1.38 eV."]}, "run_times": {"this_property": ["Our DFT code, r²SCAN single point with density of states (24 atoms, 147 k-points, 980-point k-mesh for the density of states, spin-polarised): 2.6 min on 16 vCPUs (AMD EPYC)."]}}